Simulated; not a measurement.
{"formula": "Cr2Ir3Zn", "space_group": "P4/mmm", "property": "Bader charges", "method": {"name": "r²SCAN, with Bader's analysis of the density", "program": "our DFT code", "known_error": "In our tests on over 100 crystals, our DFT code's and VASP's mean charges of an element differed by 0.01 e in the median, and by about 0.3 e at most, in perchlorates, where our DFT code's match a calculation with all the electrons."}, "notes": ["Sites are numbered by element in the order of the structure's list, and are given only where an element's atoms differ by 0.05 e or more.", "A Bader charge is not an oxidation state: in a salt it's usually smaller, and in an alloy it also counts how the atoms share the space.", "Our own script averages the atoms' charges, and gives any maximum of the density on a bond between two like atoms of a non-metal or metalloid to those atoms.", "Electrons between the atoms, as in an electride, count as an atom's unless the density has a maximum there.", "The values leave out spin–orbit coupling.", "The remaining notes are on the crystal's structure and ground state.", "r²SCAN puts the magnetic metals Cr, Fe and Co too low in energy beside many of their compounds, so one that has been made can seem unstable, most of all where that element is among its competing phases.", "r²SCAN can give a metal moments that are too large, or that the real one lacks, and can choose the wrong order."], "values": {"mean_charges_e": {"Cr": 1.01, "Ir": -0.84, "Zn": 0.5}, "charges_of_unlike_sites_e": {"Ir1": -0.96, "Ir2": -0.79}, "mean_basin_volumes_Å3": {"Cr": 9.2, "Ir": 17.6, "Zn": 10.2}}, "structure": {"cell": {"a": 2.754, "c": 10.744}, "sites": [["Cr", "2g", 0, 0, 0.1701], ["Ir", "1c", 0.5, 0.5, 0], ["Ir", "2h", 0.5, 0.5, 0.3301], ["Zn", "1b", 0, 0, 0.5]], "relaxed_in": "r²SCAN", "starting_structure": "a calculated one from the Alexandria database"}, "ground_state": {"method": "r²SCAN", "program": "our DFT code", "energy_above_hull_meV_per_atom": 18, "magnetic_order": "antiferromagnetic"}, "run_times": {"this_property": ["Our DFT code, r²SCAN single point with Bader charges (12 atoms, 784 k-points, spin-polarised): 26 s on 16 vCPUs (AMD EPYC)."]}}